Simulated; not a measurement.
{"formula": "LaY2Ga4", "space_group": "Immm", "property": "relaxed structure and formation energy", "method": {"name": "r²SCAN", "program": "dft", "known_error": "On alloys and other crystals with few anions or none in our tests, it missed measured formation enthalpies by 0.05 eV per atom and volumes by 1.5% on average. Its competing phases and elements may have used any of our builds. Put on one zero, their energies agreed within 0.13 meV per atom in nine of ten, but about one magnetic run in fifty ended in another state."}, "notes": ["A learned potential took the relaxation's first steps, and DFT finished it. No distortion of lower symmetry was looked for, except any that an order of spins or orbitals brings, so the crystal may be unstable against one.", "The hull is built from a list of measured and predicted phases of these elements, in the same method. Most of those were relaxed by a learned potential and then loosely by DFT, which in a few left the potential's cell as it was.", "In our tests the cohesive energies of 22 transition metals missed by 0.4 eV per atom on average, and a compound carries its elements' errors in proportion.", "The states at the Fermi level are averaged over about 0.1 eV.", "A label such as Ga1 counts that element's sites, in the structure's order.", "The formation energy is relative to double hcp La, hcp Y (ferromagnetic in r²SCAN, unlike the real metal; the moments lower that metal by about 40 meV per Y atom) and α-Ga.", "Our list of phases has no other structure of this formula, so none was compared."], "values": {"formation_energy_eV_per_atom": -0.781, "energy_above_hull_meV_per_atom": 7, "cohesive_energy_eV_per_atom": 4.14, "band_gap_eV": 0.0, "states_at_fermi_level_per_eV_per_atom": 0.54, "unenhanced_sommerfeld_coefficient_mJ_per_K2_per_mol_of_atoms": 1.28, "density_g_per_cm3": 5.9, "volume_Å3_per_atom": 23.95, "magnetic_order": "none", "dimensions_of_bonding": 3, "is_polar": false, "nearest_neighbours_Å": {"Ga–Ga": 2.51, "Y–Ga": 3.05, "La–Ga": 3.28}, "neighbours": {"La": "12 Ga (8 at 3.28 and 4 at 3.49 Å)", "Y": "7 Ga (2 at 3.05, 1 at 3.06 and 4 at 3.10 Å) and 4 Y at 3.86 Å", "Ga1": "3 Ga (1 at 2.51 and 2 at 2.54 Å), 2 Y at 3.05 Å and 4 La at 3.28 Å", "Ga2": "2 Ga at 2.54 Å (110° apart), 5 Y (1 at 3.06 and 4 at 3.10 Å) and 2 La at 3.49 Å"}, "shortest_distances_of_other_pairs_Å": {"La–Y": 3.96}, "lowest_mixture_of_other_formulas": [{"formula": "YGa", "space_group": "Cmcm", "share_of_atoms": 0.571, "formation_energy_eV_per_atom": -0.764, "structure_is_from": "the Materials Project"}, {"formula": "LaGa2", "space_group": "P6/mmm", "share_of_atoms": 0.429, "formation_energy_eV_per_atom": -0.819, "structure_is_from": "the Materials Project"}], "energy_above_that_mixture_meV_per_atom": 7}, "structure": {"cell": {"a": 4.167, "b": 4.404, "c": 18.269}, "sites": [["La", "2a", 0, 0, 0], ["Y", "4j", 0.5, 0, 0.1844], ["Ga", "4i", 0, 0, 0.4313], ["Ga", "4j", 0.5, 0, 0.3519]], "relaxed_in": "r²SCAN", "before_relaxation": {"source": "a calculated one from the Alexandria database", "space_group": "Immm", "cell": {"a": 4.193, "b": 4.39, "c": 18.389}, "sites": [["La", "2a", 0, 0, 0], ["Y", "4j", 0.5, 0, 0.1848], ["Ga", "4i", 0, 0, 0.4314], ["Ga", "4j", 0.5, 0, 0.3514]]}}, "notes_on_the_results": {"notes": ["The relaxed crystal is itself among the listed phases, one from Alexandria.", "No lower state came from starting with parallel or opposed spins. The relaxation ended with a net 0.07 μB in its cell of 7 atoms, which counts as only a trace, so the final run had no spin."]}, "run_times": {"relaxation_and_ground_state": ["The learned potential PET-MAD, first guess at the structure, which DFT may not use (7 atoms): 12 s on 4 vCPUs (Intel Xeon).", "r²SCAN single point, 9 runs: from 9 s (7 atoms, 192 k-points, light settings) to 41 s (14 atoms, 96 k-points, spin-polarised, light settings) on 4 vCPUs (AMD EPYC), summing to 2.5 min.", "r²SCAN single point, 3 runs (14 atoms, 100 k-points, spin-polarised, light settings): 9 to 11 s each on 16 vCPUs (AMD EPYC), summing to 30 s.", "r²SCAN relaxation, 2 runs (7 atoms, 243 k-points, spin-polarised): 15 s (5 steps) and 21 s (6 steps) on 16 vCPUs (AMD EPYC).", "r²SCAN single point with band energies (7 atoms, 320 k-points, bands at 239 k-points): 9 s on 16 vCPUs (AMD EPYC).", "Together these used 31 vCPU-minutes."]}}